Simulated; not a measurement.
{"formula": "YMgAlGe2", "space_group": "P3m1", "property": "electric field gradients and quadrupole couplings", "method": {"name": "r²SCAN", "program": "dft", "known_error": "In our tests on 74 crystals, 83 quadrupole couplings of various elements lay typically 10% from the measured ones, and within 25% four times in five, though small ones can be far off."}, "notes": ["The gradients are for atoms at rest. Vzz is the tensor's principal value of largest size. A coupling is the size of eQVzz/h, for the isotope's tabulated quadrupole moment Q (Stone, IAEA, INDC(NDS)-0833, 2021). A site's number counts its element's sites in the structure's order."], "caution": "Some of these results are doubtful; see the notes after them.", "structure": {"cell": {"a": 4.263, "c": 6.914}, "sites": [["Y", "1a", 0, 0, 0], ["Mg", "1b", "1/3", "2/3", 0.3571], ["Al", "1c", "2/3", "1/3", 0.6202], ["Ge", "1b", "1/3", "2/3", 0.7494], ["Ge", "1c", "2/3", "1/3", 0.2396]], "relaxed_in": "r²SCAN", "starting_structure": "a calculated one from the Materials Project"}, "values": {"sites": {"Y": {"Vzz_1e21_V_per_m2": -0.04}, "Mg": {"Vzz_1e21_V_per_m2": 0.32, "asymmetry": 0.0, "isotope": "25Mg", "quadrupole_coupling_size_MHz": 1.54, "highest_NQR_line_MHz": 0.462}, "Al": {"Vzz_1e21_V_per_m2": -0.53, "asymmetry": 0.0, "Vzz_axis": "along c (towards a neighbouring Ge)", "isotope": "27Al", "quadrupole_coupling_size_MHz": 1.88, "highest_NQR_line_MHz": 0.565}, "Ge1": {"Vzz_1e21_V_per_m2": -4.44, "asymmetry": 0.0, "isotope": "73Ge", "quadrupole_coupling_size_MHz": 21.0, "highest_NQR_line_MHz": 3.5}, "Ge2": {"Vzz_1e21_V_per_m2": 8.15, "asymmetry": 0.0, "isotope": "73Ge", "quadrupole_coupling_size_MHz": 38.6, "highest_NQR_line_MHz": 6.44}}}, "ground_state": {"method": "r²SCAN", "program": "dft", "energy_above_hull_meV_per_atom": 0, "magnetic_order": "none"}, "notes_on_the_results": {"notes": ["By Löwdin's projections, Al's p orbital along the axis of Vzz holds 0.72 electrons, and the two across it 0.66 each on average. These counts move charge from anions to cations, so they compare only between sites with like neighbours, and to about 0.03 electron. In our tests an imbalance of under 0.2 electron followed the gradient poorly.", "At Y, Mg, Ge1 and Ge2, a coarser mesh of k-points may change the gradient by up to a quarter, or by 0.04 × 10²¹ V/m² where it is small.", "At Y the asymmetry comes out as 0.00. Only Vzz is given as a value, and it shows only that the gradient is near zero, since in a metal so small a one may be mostly the k-mesh's noise."]}, "run_times": {"this_property": ["r²SCAN single point with electric field gradients (5 atoms, 4,356 k-points): 15 s on 16 vCPUs (AMD EPYC).", "r²SCAN single point with electric field gradients (5 atoms, 2,025 k-points): 21 s on 4 vCPUs (AMD EPYC).", "r²SCAN single point (5 atoms, 972 k-points): 17 s on 4 vCPUs (AMD EPYC).", "Together these used 6.5 vCPU-minutes."]}}